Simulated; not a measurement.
{"material": "amorphous Be₂Y₂O₅ on monolayer MoS₂", "family": "amorphous insulators on monolayer channels", "design": {"channel": "MoS2", "host": "Be", "guest": "Y", "share": 0.5, "nitrogen": 0}, "what": "one cell of amorphous Be₂Y₂O₅", "formula": "Be26Y26O65", "method": "Quenched from the melt with the learned potential PET-MAD, which also gave the vibrations, and relaxed with its cell in r²SCAN (our DFT code). The gap with vibrations is from one snapshot, so its difference from the gap at rest is noisy. A gap is at Γ. It passes over one filled level for every 20 anions, and up to as many empty ones that are spread over fewer than ten atoms. The optical permittivity is from r²SCAN in VASP.", "check_against_measurements": {"summary": "This method failed its check, against 20 barriers for holes by photoemission on MoS₂ and WS₂ of one or more layers. A change of insulator was 1.31 eV off (root mean square), where 0.5 was allowed and predicting no change gives 1.28. The values were 1.0 eV off, and the worst, one each of TiO₂ and ZnO, 2.5 eV. Three changes of channel on silica were 0.95 eV off, against 0.57. Six conduction edges by internal photoemission were from 0.4 eV too low to 1.4 eV too high. These figures are from before hydrogen was tethered to the anions in the melt. The channel's gap, which the barrier for electrons subtracts, is unchecked, as are the density, the permittivity and the bonds.", "properties": {}}, "caveats": ["By our own rule, a cell is partly crystallised if its cations' strongest Bragg peak is over half a perfect crystal's. Glassy ones have 0.15 to 0.4 of it, and some lie between.", "The hybrid's gaps of these glasses can miss those of real films by about 2 eV either way. Silica's is 9.9 eV against a measured 8.9 (Afanas'ev and Stesmans, 2000)."], "quench_ps": 14.1, "partly_crystallised": false, "density_g_cm3": 4.443, "optical_permittivity_zz": 3.495, "gap_ev": {"r2scan": 4.896, "hse06": 5.924, "dielectric_dependent_pbe0": 7.0, "dielectric_dependent_pbe0_with_vibrations": 6.637}, "cations": {"Be": {"anions_around": 3.731, "median_bond_angstrom": 1.626}, "Y": {"anions_around": 7.0, "median_bond_angstrom": 2.326}}, "largest_force_left_ev_angstrom": 0.023, "structure_from_learned_potential": {"lattice_angstrom": [[11.042, 0.0, 0.0], [0.0, 11.042, 0.0], [0.0, 0.0, 11.042]], "sites_fractional": [["O", 0.7546, 0.3587, 0.7707], ["O", 0.089, 0.7744, 0.4675], ["O", 0.8498, 0.835, 0.4847], ["Y", 0.6553, 0.8766, 0.4346], ["Be", 0.3976, 0.0786, 0.4234], ["O", 0.5056, 0.5681, 0.677], ["O", 0.6331, 0.1344, 0.8388], ["Be", 0.5122, 0.7408, 0.9708], ["Y", 0.7976, 0.0588, 0.7431], ["Be", 0.0234, 0.7548, 0.3381], ["O", 0.5114, 0.7671, 0.2775], ["Be", 0.4499, 0.7051, 0.1586], ["Be", 0.8078, 0.8349, 0.6235], ["O", 0.7921, 0.1954, 0.5849], ["Be", 0.4799, 0.5646, 0.8169], ["O", 0.2759, 0.7541, 0.6185], ["Be", 0.1493, 0.6587, 0.7816], ["Y", 0.1255, 0.433, 0.9343], ["Be", 0.2931, 0.2408, 0.8875], ["Be", 0.8202, 0.6927, 0.4869], ["O", 0.9051, 0.8777, 0.7194], ["O", 0.1207, 0.375, 0.1243], ["O", 0.7, 0.9121, 0.2354], ["O", 0.7271, 0.6497, 0.3771], ["Be", 0.4259, 0.7742, 0.3878], ["Y", 0.0908, 0.8852, 0.6469], ["O", 0.0538, 0.6252, 0.0004], ["O", 0.8453, 0.1014, 0.1513], ["O", 0.085, 0.1318, 0.2561], ["O", 0.6258, 0.3477, 0.0951], ["O", 0.2252, 0.5457, 0.8062], ["Be", 0.6875, 0.9197, 0.9647], ["O", 0.9486, 0.1798, 0.8022], ["Y", 0.8697, 0.4914, 0.3426], ["Y", 0.2551, 0.1607, 0.6471], ["O", 0.4118, 0.8901, 0.7305], ["Y", 0.4949, 0.9767, 0.1997], ["Y", 0.3065, 0.5231, 0.6243], ["O", 0.4141, 0.4506, 0.4681], ["O", 0.2921, 0.7812, 0.3684], ["O", 0.0422, 0.6646, 0.6917], ["O", 0.143, 0.0359, 0.7535], ["O", 0.7786, 0.4299, 0.5341], ["O", 0.7426, 0.6896, 0.613], ["Y", 0.7061, 0.1696, 0.0319], ["Be", 0.4337, 0.3505, 0.3609], ["Y", 0.9137, 0.7622, 0.8879], ["O", 0.1631, 0.8926, 0.1153], ["O", 0.5768, 0.3677, 0.3354], ["O", 0.427, 0.6887, 0.8577], ["O", 0.3349, 0.0666, 0.2899], ["Y", 0.5355, 0.3016, 0.7821], ["Y", 0.2321, 0.7318, 0.0321], ["Be", 0.9595, 0.641, 0.1199], ["Y", 0.4572, 0.0047, 0.8912], ["O", 0.6887, 0.9197, 0.6382], ["Y", 0.6435, 0.1874, 0.4349], ["O", 0.8573, 0.315, 0.9876], ["Y", 0.1807, 0.4936, 0.2886], ["O", 0.0268, 0.3729, 0.3496], ["O", 0.9828, 0.8833, 0.2977], ["Be", 0.6595, 0.3078, 0.2328], ["Be", 0.2, 0.0029, 0.0357], ["O", 0.6168, 0.8176, 0.9025], ["Be", 0.7389, 0.3225, 0.6256], ["O", 0.3438, 0.3603, 0.251], ["O", 0.7972, 0.3109, 0.2876], ["O", 0.5659, 0.6374, 0.0761], ["O", 0.3289, 0.0585, 0.0387], ["O", 0.1805, 0.5768, 0.4816], ["O", 0.9315, 0.6038, 0.4966], ["O", 0.0886, 0.0767, 0.9935], ["Y", 0.4485, 0.448, 0.0894], ["O", 0.485, 0.7931, 0.5162], ["Be", 0.0575, 0.6452, 0.5368], ["Be", 0.0467, 0.2789, 0.737], ["Be", 0.915, 0.947, 0.4153], ["Y", 0.9632, 0.9559, 0.1107], ["O", 0.1937, 0.7833, 0.8372], ["O", 0.8064, 0.0512, 0.3881], ["Be", 0.8815, 0.3073, 0.8432], ["Y", 0.8731, 0.5307, 0.6839], ["O", 0.8183, 0.9556, 0.9379], ["Be", 0.4408, 0.3259, 0.5512], ["O", 0.3623, 0.339, 0.6681], ["Be", 0.2237, 0.7222, 0.4756], ["O", 0.5308, 0.0217, 0.4103], ["O", 0.323, 0.3283, 0.9905], ["O", 0.163, 0.2523, 0.8343], ["Be", 0.753, 0.0501, 0.2524], ["Y", 0.5785, 0.7642, 0.7098], ["O", 0.3343, 0.606, 0.1538], ["Be", 0.0805, 0.1189, 0.8549], ["O", 0.5966, 0.0039, 0.0321], ["O", 0.5324, 0.4654, 0.897], ["Y", 0.9584, 0.2686, 0.1711], ["O", 0.3068, 0.9954, 0.5241], ["O", 0.9861, 0.4016, 0.791], ["Y", 0.1737, 0.9597, 0.3488], ["O", 0.4228, 0.8157, 0.0608], ["Y", 0.7355, 0.4785, 0.9783], ["O", 0.5859, 0.3201, 0.5914], ["Y", 0.7148, 0.7192, 0.1873], ["O", 0.8022, 0.6156, 0.8518], ["Be", 0.3231, 0.78, 0.7668], ["O", 0.0279, 0.0143, 0.4922], ["Y", 0.9633, 0.2017, 0.4634], ["Be", 0.3724, 0.8732, 0.5857], ["O", 0.887, 0.7682, 0.0858], ["O", 0.6325, 0.1502, 0.2296], ["O", 0.0305, 0.639, 0.2548], ["Y", 0.6026, 0.517, 0.4967], ["O", 0.836, 0.5501, 0.1426], ["O", 0.0874, 0.2599, 0.6029], ["O", 0.4143, 0.2206, 0.4594], ["O", 0.3843, 0.1654, 0.8134], ["Y", 0.2524, 0.2083, 0.1627]]}, "structure_after_r2scan": {"lattice_angstrom": [[10.961, 0.026, -0.142], [0.026, 11.06, 0.09], [-0.142, 0.09, 11.058]], "sites_fractional": [["O", 0.7537, 0.358, 0.768], ["O", 0.0886, 0.7751, 0.4704], ["O", 0.8517, 0.8344, 0.4863], ["Y", 0.6555, 0.8757, 0.4339], ["Be", 0.3975, 0.0793, 0.4218], ["O", 0.5081, 0.5625, 0.6765], ["O", 0.6336, 0.1331, 0.8355], ["Be", 0.5147, 0.7394, 0.9684], ["Y", 0.7977, 0.0587, 0.7439], ["Be", 0.0244, 0.7559, 0.3389], ["O", 0.5078, 0.7685, 0.2751], ["Be", 0.4503, 0.7049, 0.1551], ["Be", 0.8096, 0.8356, 0.6236], ["O", 0.7909, 0.1952, 0.5845], ["Be", 0.4823, 0.5623, 0.8156], ["O", 0.2798, 0.7522, 0.6184], ["Be", 0.1543, 0.657, 0.7809], ["Y", 0.1279, 0.4322, 0.9354], ["Be", 0.2944, 0.24, 0.8902], ["Be", 0.8204, 0.6926, 0.4861], ["O", 0.907, 0.8757, 0.7225], ["O", 0.1184, 0.3765, 0.1251], ["O", 0.6995, 0.9125, 0.2354], ["O", 0.7265, 0.6509, 0.3757], ["Be", 0.4243, 0.7739, 0.3855], ["Y", 0.0919, 0.8828, 0.6511], ["O", 0.0516, 0.6255, 0.0006], ["O", 0.844, 0.1031, 0.1543], ["O", 0.0831, 0.1344, 0.2618], ["O", 0.6287, 0.3473, 0.0953], ["O", 0.2305, 0.5433, 0.8079], ["Be", 0.6894, 0.9225, 0.9651], ["O", 0.9481, 0.1817, 0.8044], ["Y", 0.8679, 0.4904, 0.3453], ["Y", 0.2507, 0.1581, 0.6512], ["O", 0.4154, 0.8896, 0.7284], ["Y", 0.4914, 0.9782, 0.1967], ["Y", 0.3066, 0.5196, 0.624], ["O", 0.4107, 0.4505, 0.4637], ["O", 0.2889, 0.7829, 0.3683], ["O", 0.0453, 0.6625, 0.6908], ["O", 0.1423, 0.0332, 0.7628], ["O", 0.7776, 0.4305, 0.5337], ["O", 0.7422, 0.6894, 0.61], ["Y", 0.705, 0.1701, 0.0299], ["Be", 0.4331, 0.3501, 0.3577], ["Y", 0.9108, 0.7602, 0.891], ["O", 0.16, 0.8934, 0.1084], ["O", 0.576, 0.3707, 0.3302], ["O", 0.4348, 0.688, 0.8515], ["O", 0.3323, 0.0655, 0.2891], ["Y", 0.5358, 0.3021, 0.7784], ["Y", 0.2289, 0.7326, 0.0329], ["Be", 0.9592, 0.6414, 0.1226], ["Y", 0.4546, 0.0009, 0.891], ["O", 0.6901, 0.9189, 0.6376], ["Y", 0.6417, 0.1869, 0.4338], ["O", 0.8562, 0.3159, 0.987], ["Y", 0.1821, 0.492, 0.2914], ["O", 0.0283, 0.3746, 0.3497], ["O", 0.982, 0.8853, 0.2987], ["Be", 0.6601, 0.306, 0.2328], ["Be", 0.2, 0.0061, 0.0354], ["O", 0.6224, 0.8172, 0.9053], ["Be", 0.7377, 0.3221, 0.624], ["O", 0.3418, 0.3601, 0.2479], ["O", 0.7982, 0.3066, 0.2953], ["O", 0.5659, 0.6364, 0.0763], ["O", 0.331, 0.0576, 0.0402], ["O", 0.1801, 0.5776, 0.482], ["O", 0.9317, 0.6027, 0.4969], ["O", 0.0906, 0.0904, 0.0018], ["Y", 0.4496, 0.4467, 0.092], ["O", 0.4859, 0.7919, 0.5145], ["Be", 0.0582, 0.6455, 0.5385], ["Be", 0.0447, 0.2801, 0.7384], ["Be", 0.9153, 0.9469, 0.417], ["Y", 0.9617, 0.959, 0.1105], ["O", 0.2002, 0.7804, 0.835], ["O", 0.8047, 0.0498, 0.3901], ["Be", 0.8798, 0.3086, 0.8431], ["Y", 0.872, 0.5315, 0.6836], ["O", 0.8204, 0.9604, 0.9391], ["Be", 0.439, 0.324, 0.5462], ["O", 0.3605, 0.3334, 0.661], ["Be", 0.2238, 0.7226, 0.4765], ["O", 0.5302, 0.0212, 0.4088], ["O", 0.3214, 0.3274, 0.9931], ["O", 0.1639, 0.2527, 0.8333], ["Be", 0.7512, 0.0505, 0.2535], ["Y", 0.5824, 0.7626, 0.7102], ["O", 0.3358, 0.6061, 0.152], ["Be", 0.0807, 0.1225, 0.8593], ["O", 0.597, 0.0039, 0.0314], ["O", 0.532, 0.4619, 0.8982], ["Y", 0.9568, 0.2717, 0.1729], ["O", 0.3081, 0.9976, 0.5251], ["O", 0.9858, 0.4022, 0.7925], ["Y", 0.172, 0.9633, 0.3543], ["O", 0.4223, 0.8146, 0.0528], ["Y", 0.7347, 0.4798, 0.9794], ["O", 0.5852, 0.3196, 0.5882], ["Y", 0.7148, 0.7215, 0.1864], ["O", 0.799, 0.6151, 0.8496], ["Be", 0.3295, 0.7767, 0.7658], ["O", 0.0281, 0.0145, 0.4961], ["Y", 0.9585, 0.2017, 0.4616], ["Be", 0.3742, 0.8726, 0.5847], ["O", 0.8863, 0.7692, 0.0865], ["O", 0.6311, 0.1507, 0.2283], ["O", 0.0317, 0.6419, 0.2563], ["Y", 0.5998, 0.5182, 0.495], ["O", 0.8366, 0.55, 0.1442], ["O", 0.0824, 0.26, 0.6047], ["O", 0.4172, 0.2218, 0.4517], ["O", 0.3851, 0.1667, 0.8168], ["Y", 0.2483, 0.2079, 0.1619]]}, "run_times": ["r²SCAN and HSE06 on the channel in our DFT code, 2 runs (3 to 12 atoms): 8 to 30 s each on 16 vCPUs (AMD EPYC, Intel Xeon).", "melt, quench and vibrations of the glass with PET-MAD, 6 runs (117 atoms): 1,626 to 2,444 s each on 4 vCPUs (AMD EPYC).", "r²SCAN relaxation of the glass in our DFT code, 6 runs (117 atoms): 111 to 686 s each on 16 vCPUs (AMD EPYC, Intel Xeon).", "levels of the glass in our DFT code, once with HSE06 and twice with dielectric-dependent PBE0, 6 runs (117 atoms): 167 to 436 s each on 16 vCPUs (AMD EPYC, Intel Xeon).", "melt and quench of the film with PET-MAD, 16 runs (138 atoms): 2,258 to 4,412 s each on 4 vCPUs (AMD EPYC).", "relaxation of the sheet on the film with PET-MAD and D3, 16 runs (174 atoms): 532 to 714 s each on 4 vCPUs (AMD EPYC).", "r²SCAN+rVV10 relaxation of the stack in our DFT code, 16 runs (174 atoms): 68 to 179 s each on 16 vCPUs (AMD EPYC, Intel Xeon)."]}